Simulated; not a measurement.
{"formula": "Pd5InP", "space_group": "P4/mmm", "property": "Seebeck coefficient against doping and temperature", "of": {"carriers": "electrons"}, "method": {"name": "Boltzmann equation at a constant relaxation time, on r²SCAN's bands with spin–orbit coupling", "program": "The DFT code and BoltzTraP2 26.3.1", "known_error": "In our tests on six undoped semimetals at 300 K, it had the wrong sign in four, and missed the measured coefficients by 9 to 177 μV/K. In later tests with the DFT code on ScAs and WSi₂, whose bands overlap by over 1 eV, it had the right signs, and missed their small coefficients by up to 7 μV/K. Our only test on a doped crystal whose bands overlap by over 0.1 eV in r²SCAN was Cu₃SbSe₄, which is really a semiconductor, and there it missed measured coefficients by up to 340 μV/K."}, "notes": ["Each mass is that of one parabolic band with as many electrons and the same conductivity or Seebeck coefficient. Those are of the electrons alone, and count the undoped crystal's own among them.", "The values without an axis are for grains of all orientations side by side.", "While one sign of carrier conducts, the coefficient depends on how the relaxation time changes with energy, and not on its length. The second set of values has scattering in proportion to the density of states, which in doped crystals missed measurements by more, nearly always falling short, and sometimes had the wrong sign. Among undoped semimetals it had the measured sign in CoSi, NbP, NbAs, TaAs and ScAs, but on r²SCAN's bands not in Fe₂VAl.", "Doping only moves the Fermi level in the static crystal's bands, which is crude at 10²¹ per cm³. Phonon drag and polarons are left out, and whether the crystal can be so doped or so heated isn't calculated."], "caution": "Some of these results are doubtful; see the notes after them.", "values": {"net_doping_per_cm3": [1e+18, 1e+19, 1e+20, 1e+21], "seebeck_coefficient_microvolt_per_K": {"300 K": [-1, -1, -1, -2], "600 K": [-3, -3, -3, -5], "900 K": [-5, -5, -5, -10]}, "seebeck_coefficient_with_scattering_by_density_of_states_microvolt_per_K": {"300 K": [4, 4, 5, 13], "600 K": [9, 9, 10, 17], "900 K": [11, 11, 12, 17]}, "seebeck_coefficient_by_axis_microvolt_per_K": {"a": {"300 K": [-1, -1, -1, -3], "600 K": [-2, -2, -2, -6], "900 K": [-4, -4, -4, -12]}, "c": {"300 K": [-2, -2, -2, 0], "600 K": [-4, -4, -4, -4], "900 K": [-6, -6, -6, -8]}}, "conductivity_over_relaxation_time_1e18_per_ohm_m_s": {"300 K": [230, 230, 240, 240], "600 K": [230, 240, 240, 240], "900 K": [240, 240, 240, 240]}, "conductivity_over_relaxation_time_by_axis_1e18_per_ohm_m_s": {"a": {"300 K": [200, 200, 200, 210], "600 K": [200, 200, 200, 210], "900 K": [210, 210, 210, 210]}, "c": {"300 K": [300, 300, 300, 310], "600 K": [300, 300, 300, 310], "900 K": [300, 300, 300, 310]}}, "undoped_seebeck_coefficient_microvolt_per_K": {"300 K": -1, "600 K": -3, "900 K": -4}, "undoped_seebeck_coefficient_with_scattering_by_density_of_states_microvolt_per_K": {"300 K": 4, "600 K": 9, "900 K": 11}, "undoped_seebeck_coefficient_by_axis_microvolt_per_K": {"a": {"300 K": -1, "600 K": -2, "900 K": -4}, "c": {"300 K": -2, "600 K": -4, "900 K": -6}}, "undoped_conductivity_over_relaxation_time_1e18_per_ohm_m_s": {"300 K": 230, "600 K": 230, "900 K": 240}, "undoped_conductivity_over_relaxation_time_by_axis_1e18_per_ohm_m_s": {"a": {"300 K": 200, "600 K": 200, "900 K": 210}, "c": {"300 K": 300, "600 K": 300, "900 K": 300}}, "undoped_carriers_of_each_sign_per_cm3": {"300 K": 1.9e+21, "600 K": 2e+21, "900 K": 2e+21}, "fermi_level_above_the_conduction_band_bottom_eV": {"300 K": [0.89, 0.9, 0.9, 0.99], "600 K": [0.89, 0.89, 0.9, 0.98], "900 K": [0.89, 0.89, 0.9, 0.98]}, "conductivity_mass_in_electron_masses": {"300 K": [0.56, 0.56, 0.57, 0.64], "600 K": [0.58, 0.58, 0.58, 0.65], "900 K": [0.59, 0.59, 0.6, 0.65]}, "seebeck_mass_in_electron_masses": {"300 K": [0.75, 0.75, 0.74, 0.75], "600 K": [0.79, 0.79, 0.79, 0.9], "900 K": [0.87, 0.87, 0.88, 1.1]}, "highest_power_factor_over_relaxation_time_1e10_W_per_m_K2_s": {"300 K": 0.069, "600 K": 0.64, "900 K": 2.5}, "doping_at_that_power_factor_per_cm3": {"300 K": 1e+21, "600 K": 1e+21, "900 K": 1e+21}, "seebeck_coefficient_at_that_power_factor_microvolt_per_K": {"300 K": -2, "600 K": -5, "900 K": -10}, "overlap_of_these_bands_eV": 2.06}, "structure": {"cell": {"a": 3.948, "c": 6.962}, "sites": [["Pd", "1a", 0, 0, 0], ["Pd", "4i", 0, 0.5, 0.2988], ["In", "1c", 0.5, 0.5, 0], ["P", "1b", 0, 0, 0.5]], "relaxed_in": "r²SCAN", "starting_structure": "a calculated one from the Materials Project"}, "ground_state": {"method": "r²SCAN", "program": "dft", "energy_above_hull_meV_per_atom": 0, "magnetic_order": "none"}, "notes_on_the_results": {"notes": ["The undoped crystal's own electrons and holes change the coefficient by 10 μV/K or more up to 10²¹ per cm³ at 300 K, up to 10²¹ at 600 K and up to 10²¹ at 900 K, and the second set's often at heavier doping and lower temperature too. Those values hang on the overlap, and on giving electrons and holes the same relaxation time. r²SCAN can close a real gap.", "The bands have an overlap of 2.06 eV, against an overlap of 2.11 eV without spin–orbit coupling. A narrow gap or an overlap can change much with the method, and these results with it.", "Within 0.3 eV of their bottom, the conduction bands have minima at a point near k = (0.5, 0.39, 0) (4 valleys) and at a point near k = (0.45, 0.44, 0) (4 valleys, 0.02 eV higher). Here k is in the reciprocal axes of the conventional cell. Valleys with a barrier of under 15 meV between them count as one.", "BoltzTraP2 interpolated the bands from 822 k-points that symmetry leaves distinct, and misses further points in and around the overlap by about 10 meV.", "If the real crystal has a gap, even HSE06 may leave it too narrow or closed, since the structure was relaxed without one, which can move the bonds that set it.", "The undoped values hang on the overlap, and the coefficient above all on the assumption that electrons and holes have the same relaxation time. At 300, 600 and 900 K the two sets disagree even in its sign, so the bands alone don't settle it.", "The highest power factor is sought among the dopings of 10¹⁷ to 10²¹ per cm³ that give the coefficient the carriers' own sign, and leave the Fermi level within 0.5 eV of the overlap. At 300, 600 and 900 K it is still rising at one of those limits. At 300, 600 and 900 K its coefficient is under 100 μV/K in size, so the carriers' own conduction of heat would leave a poor thermoelectric."]}, "run_times": {"this_property": ["r²SCAN+SOC single point with band energies, 4 runs (7 atoms, 486 k-points): from 13 s (bands at 50 k-points) to 38 s (bands at 265 k-points) on 16 vCPUs (AMD EPYC), summing to 1.9 min.", "BoltzTraP2, band interpolation and Boltzmann transport (7 atoms, 13 bands, 822 irreducible k-points): 34 s on 4 vCPUs (Intel Xeon).", "BoltzTraP2, band interpolation and search for valleys (7 atoms, 13 bands, 822 irreducible k-points): 34 s on 4 vCPUs (Intel Xeon).", "Together these used 36 vCPU-minutes."]}}